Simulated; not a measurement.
{"formula": "RbPrS2", "space_group": "R-3m", "property": "electronic permittivity and Born charges", "method": {"name": "HSE06 perturbation theory, with the ions held, on the structure from r²SCAN+rVV10", "program": "our DFT code", "known_error": "In our tests of HSE06 on 19 crystals without moments, the electronic permittivity was typically 2% from the measured one, and at worst 35% too low, but no tested crystal had 4f in the core."}, "notes": ["The indices and the reflectance, at normal incidence, hold well below the gap and above the vibrations, and the polarisability is by Clausius and Mossotti's relation. A single permittivity is a mean over directions, and the single index and the reflectance follow from the mean electronic permittivity. The principal indices are listed lowest first, and the birefringence is their spread.", "Tensors have x along a and y in the plane of a and b, and a Born tensor is that of the atom at its site's listed position, with a row for each direction of the field.", "The structure's stability wasn't tested in HSE06.", "The remaining notes are on the crystal's structure and ground state.", "Pr is calculated as trivalent, with its 4f electrons held in the core, so their moment and levels are left out. Its PAW file is pslibrary's, regenerated with an added f projector that was set by agreement with VASP.", "The gap in r²SCAN+rVV10 is usually too narrow, but the 4f levels that are left out, above all Pr's and Tb's, can really lie inside a wide gap, and make the real one narrower still."], "caution": "Some of these results are doubtful; see the notes after them.", "structure": {"cell": {"a": 4.229, "c": 22.899}, "sites": [["Rb", "3a", 0, 0, 0], ["Pr", "3b", 0, 0, 0.5], ["S", "6c", 0, 0, 0.2339]], "relaxed_in": "r²SCAN+rVV10", "starting_structure": "a measured one from the Crystallography Open Database"}, "values": {"electronic_permittivity": 4.37, "refractive_index": 2.09, "principal_refractive_indices": [1.937, 2.163, 2.163], "birefringence": 0.226, "reflectance_below_the_gap": 0.124, "electronic_polarisability_Å3_per_formula_unit": 14.9, "electronic_permittivity_tensor": [[4.68, 0, 0], [0, 4.68, 0], [0, 0, 3.75]], "born_charges_e": [{"site": "Rb", "mean": 1.29, "tensor": [[1.05, 0, 0], [0, 1.05, 0], [0, 0, 1.77]]}, {"site": "Pr", "mean": 3.64, "tensor": [[4.43, 0, 0], [0, 4.43, 0], [0, 0, 2.08]]}, {"site": "S", "mean": -2.46, "tensor": [[-2.74, 0, 0], [0, -2.74, 0], [0, 0, -1.92]]}]}, "ground_state": {"method": "r²SCAN+rVV10", "program": "our DFT code", "energy_above_hull_meV_per_atom": 0, "magnetic_order_without_4f_moments": "none"}, "notes_on_the_results": {"notes": ["The field's k-mesh was a little too coarse. So HSE06's response is corrected by two thirds of the change that r²SCAN shows from that mesh to a converged one, since HSE06's electronic permittivity changed by about that share in our tests. Uncorrected, the mean electronic permittivity is 4.30."]}, "run_times": {"this_property": ["Our DFT code, HSE06 single point (4 atoms, 49 k-points): 12 s on 16 vCPUs (AMD EPYC).", "Our DFT code, HSE06 DFPT permittivity and Born charges with their ground state (4 atoms, 49 k-points): 4.6 min on 16 vCPUs (AMD EPYC).", "Our DFT code, r²SCAN DFPT permittivity and Born charges with their ground state, 2 runs (4 atoms): 15 s (49 k-points) and 1.9 min (196 k-points, 256-point k-mesh for the field's response in a reduced basis, 672-point k-mesh for the sum of the electric susceptibility) on 4 vCPUs (AMD EPYC).", "Together these used 86 vCPU-minutes."]}}